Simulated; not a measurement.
{"formula": "HfNiIrZn", "space_group": "I-4m2", "property": "relaxed structure and formation energy", "method": {"name": "r²SCAN", "program": "dft", "known_error": "On alloys and other crystals with few anions or none in our tests, it missed measured formation enthalpies by 0.05 eV per atom and volumes by 1.5% on average. Its competing phases and elements may have used any of our builds. Put on one zero, their energies agreed within 0.13 meV per atom in nine of ten, but about one magnetic run in fifty ended in another state."}, "notes": ["A learned potential took the relaxation's first steps, and DFT finished it. No distortion of lower symmetry was looked for, except any that an order of spins or orbitals brings, so the crystal may be unstable against one.", "The values with spin–orbit coupling rest on a further run, with no atom moved. All the others leave it out.", "The hull is built from a list of measured and predicted phases of these elements, in the same method. Most of those were relaxed by a learned potential and then loosely by DFT, which in a few left the potential's cell as it was.", "In our tests the cohesive energies of 22 transition metals missed by 0.4 eV per atom on average, and a compound carries its elements' errors in proportion.", "The states at the Fermi level are averaged over about 0.1 eV.", "The formation energy is relative to hcp Hf, ferromagnetic fcc Ni, fcc Ir and hcp Zn.", "Our list of phases has no other structure of this formula, so none was compared."], "structure": {"cell": {"a": 4.07, "c": 7.056}, "sites": [["Hf", "2a", 0, 0, 0], ["Ni", "2c", 0, 0.5, 0.25], ["Ir", "2d", 0, 0.5, 0.75], ["Zn", "2b", 0, 0, 0.5]], "relaxed_in": "r²SCAN", "before_relaxation": {"source": "a calculated one from the Alexandria database", "space_group": "I-4m2", "cell": {"a": 4.12, "c": 7.072}, "sites": [["Hf", "2a", 0, 0, 0], ["Ni", "2c", 0, 0.5, 0.25], ["Ir", "2d", 0, 0.5, 0.75], ["Zn", "2b", 0, 0, 0.5]]}}, "values": {"formation_energy_eV_per_atom": -0.618, "energy_above_hull_meV_per_atom": 48, "cohesive_energy_eV_per_atom": 5.52, "band_gap_eV": 0.0, "states_at_fermi_level_per_eV_per_atom": 0.29, "unenhanced_sommerfeld_coefficient_mJ_per_K2_per_mol_of_atoms": 0.69, "density_g_per_cm3": 14.06, "volume_Å3_per_atom": 14.61, "magnetic_order": "none", "formation_energy_with_spin_orbit_eV_per_atom": -0.616, "band_gap_with_spin_orbit_eV": 0.0, "states_at_fermi_level_with_spin_orbit_per_eV_per_atom": 0.3, "dimensions_of_bonding": 3, "is_polar": false, "nearest_neighbours_Å": {"Hf–Ir": 2.69, "Hf–Ni": 2.69, "Ni–Zn": 2.69}, "neighbours": {"Hf": "4 Ni at 2.69 Å, 4 Ir at 2.69 Å and 4 Zn at 2.88 Å [cuboctahedron]", "Ni": "4 Hf at 2.69 Å, 4 Zn at 2.69 Å and 4 Ir at 2.88 Å [cuboctahedron]", "Ir": "4 Hf at 2.69 Å, 4 Zn at 2.69 Å and 4 Ni at 2.88 Å [cuboctahedron]", "Zn": "4 Ni at 2.69 Å, 4 Ir at 2.69 Å and 4 Hf at 2.88 Å [cuboctahedron]"}, "lowest_mixture_of_other_formulas": [{"formula": "HfIrZn", "space_group": "Cmcm", "share_of_atoms": 0.375, "formation_energy_eV_per_atom": -0.824, "structure_is_from": "OQMD"}, {"formula": "HfNi3", "space_group": "R-3m", "share_of_atoms": 0.25, "formation_energy_eV_per_atom": -0.498, "structure_is_from": "the Materials Project"}, {"formula": "HfIr2Zn", "space_group": "Fm-3m", "share_of_atoms": 0.25, "formation_energy_eV_per_atom": -0.802, "structure_is_from": "the Materials Project"}, {"formula": "NiZn", "space_group": "P4/mmm", "share_of_atoms": 0.125, "formation_energy_eV_per_atom": -0.254, "structure_is_from": "the Materials Project"}], "energy_above_that_mixture_meV_per_atom": 48}, "notes_on_the_results": {"notes": ["No lower state came from starting with parallel or opposed spins."]}, "run_times": {"relaxation_and_ground_state": ["The learned potential PET-OMat, first guess at the structure, which DFT may not use (4 atoms): 11 s on 4 vCPUs (AMD EPYC).", "r²SCAN single point, 8 runs: from 8 s (4 atoms, 576 k-points, light settings) to 38 s (8 atoms, 288 k-points, spin-polarised, light settings) on 4 vCPUs (AMD EPYC), summing to 2.3 min.", "r²SCAN relaxation (4 atoms, 9×9×9 k-mesh, 5 steps): 13 s on 4 vCPUs (AMD EPYC).", "r²SCAN relaxation (4 atoms, 3,888 k-points, 5 steps): 17 s on 16 vCPUs (AMD EPYC).", "r²SCAN single point with band energies (4 atoms, 800 k-points, bands at 301 k-points): 21 s on 4 vCPUs (AMD EPYC).", "r²SCAN single point with density of states (4 atoms, 14×14×14 k-mesh): 26 s on 4 vCPUs (AMD EPYC).", "r²SCAN+SOC single point with density of states (4 atoms, 14×14×14 k-mesh): 31 s on 16 vCPUs (AMD EPYC).", "Together these used 27 vCPU-minutes."]}}